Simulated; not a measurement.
{"formula": "YPt2In", "space_group": "P6_3/mmc", "property": "phonon spectrum", "method": {"name": "harmonic phonons by finite displacements in r²SCAN", "program": "The DFT code for the forces and phonopy 4.13 for the interpolation, with our own scripts for the force constants and sums", "known_error": "In our tests on crystals that r²SCAN makes metals without moments, the entropy at 298 K was typically 2% from the measured one and at worst 13% too low (13 crystals), the highest optical frequency at Γ, without any longitudinal shift, typically 4% and at worst 14% (14), and the zone's boundary wasn't tested."}, "notes": ["The force constants are from frozen waves at 8 distinct wavevectors, on a superlattice that is at least 18 Å across.", "The electrons are smeared by 0.15 eV, which weakens any anomaly that comes from the Fermi surface.", "The sums over the modes are given whether or not the crystal survives to each temperature, and leave out anharmonicity, thermal expansion and the electrons' part.", "The k-points can move a metal's low modes far: in our tests a denser mesh raised one by half in one metal, and made a large imaginary one real in another.", "An instability that the Fermi surface causes between the calculated wavevectors could be missed, as could a weak one to a uniform strain.", "The Debye temperature is that of a Debye spectrum with the same mean frequency, and can lie far from the usual one, which rests on the sound waves.", "The dispersion's lines are in the reciprocal axes of the conventional cell, and run from Γ up to the wave that doubles the primitive cell. A point with * is interpolated, which is least sure for the lowest branches, and can make a real mode imaginary.", "The values leave out spin–orbit coupling."], "values": {"has_imaginary_modes": false, "highest_frequency_cm-1": 185, "optical_frequencies_at_gamma_cm-1": [56, 56, 84, 86, 86, 93, 93, 97, 98, 103, 104, 137, 137, 148, 148, 161, 162, 173, 173, 177, 177], "frequencies_at_zone_boundary_cm-1": {"A": [35, 35, 35, 35, 64, 64, 91, 91, 91, 91, 95, 95, 101, 101, 143, 143, 143, 143, 162, 162, 174, 174, 174, 174], "L": [56, 56, 70, 70, 72, 72, 82, 82, 84, 84, 101, 101, 109, 109, 134, 134, 144, 144, 152, 152, 182, 182, 182, 182], "M": [56, 57, 59, 64, 68, 78, 79, 84, 85, 87, 100, 105, 106, 112, 132, 137, 138, 148, 156, 157, 175, 179, 184, 185]}, "dispersion_cm-1": {"(ζ, 0, 0)": {"ζ = 0": [0, 0, 0, 56, 56, 84, 86, 86, 93, 93, 97, 98, 103, 104, 137, 137, 148, 148, 161, 162, 173, 173, 177, 177], "ζ = 1/8*": [18, 20, 42, 56, 59, 74, 84, 85, 86, 91, 100, 100, 102, 107, 136, 139, 146, 149, 156, 162, 174, 177, 178, 178], "ζ = 1/4": [36, 39, 57, 62, 66, 79, 79, 82, 86, 87, 96, 97, 102, 108, 134, 143, 145, 149, 152, 160, 176, 176, 181, 184], "ζ = 3/8*": [51, 53, 57, 64, 70, 77, 80, 85, 85, 90, 94, 103, 105, 108, 132, 139, 141, 148, 155, 158, 176, 178, 183, 186], "ζ = 1/2": [56, 57, 59, 64, 68, 78, 79, 84, 85, 87, 100, 105, 106, 112, 132, 137, 138, 148, 156, 157, 175, 179, 184, 185]}, "(ζ, ζ, 0)": {"ζ = 0": [0, 0, 0, 56, 56, 84, 86, 86, 93, 93, 97, 98, 103, 104, 137, 137, 148, 148, 161, 162, 173, 173, 177, 177], "ζ = 1/6*": [42, 42, 59, 64, 68, 74, 79, 82, 89, 89, 94, 97, 103, 105, 134, 140, 149, 149, 152, 157, 176, 176, 181, 185], "ζ = 1/4": [52, 63, 68, 69, 70, 74, 79, 79, 85, 86, 97, 98, 101, 106, 138, 139, 144, 151, 152, 152, 177, 178, 182, 185], "ζ = 1/3*": [62, 62, 70, 75, 75, 77, 77, 80, 84, 84, 89, 93, 103, 107, 143, 145, 146, 146, 149, 149, 179, 179, 181, 181], "ζ = 1/2": [56, 57, 59, 64, 68, 78, 79, 84, 85, 87, 100, 105, 106, 112, 132, 137, 138, 148, 156, 157, 175, 179, 184, 185]}, "(0, 0, ζ)": {"ζ = 0": [0, 0, 0, 56, 56, 84, 86, 86, 93, 93, 97, 98, 103, 104, 137, 137, 148, 148, 161, 162, 173, 173, 177, 177], "ζ = 1/8*": [9, 9, 18, 54, 54, 84, 87, 87, 93, 93, 97, 97, 103, 104, 137, 137, 147, 147, 161, 162, 173, 173, 176, 176], "ζ = 1/4*": [18, 18, 35, 49, 49, 81, 88, 88, 93, 93, 96, 96, 101, 104, 139, 139, 147, 147, 161, 162, 173, 173, 176, 176], "ζ = 3/8*": [26, 26, 43, 43, 51, 75, 90, 90, 92, 92, 95, 95, 100, 102, 141, 141, 145, 145, 162, 162, 174, 174, 175, 175], "ζ = 1/2": [35, 35, 35, 35, 64, 64, 91, 91, 91, 91, 95, 95, 101, 101, 143, 143, 143, 143, 162, 162, 174, 174, 174, 174]}}, "density_of_states": {"bin_width_cm-1": 10, "percent_of_modes": [0, 0, 1, 1, 2, 6, 8, 11, 12, 7, 10, 0, 0, 7, 10, 8, 0, 9, 8]}, "mean_frequency_cm-1": 113, "mean_frequency_by_element_cm-1": {"Y": 140, "Pt": 90, "In": 131}, "debye_temperature_of_the_mean_frequency_K": 216, "widest_gap_cm-1": 20, "branch_groups": [{"branches": 14, "range_cm-1": [0, 112], "kinetic_energy_percent": {"Pt": 76, "In": 18}}, {"branches": 6, "range_cm-1": [132, 162], "kinetic_energy_percent": {"Y": 76, "Pt": 13, "In": 11}}, {"branches": 4, "range_cm-1": [173, 185], "kinetic_energy_percent": {"In": 69, "Pt": 16, "Y": 15}}], "zero_point_energy_meV_per_atom": 20.9, "vibrational_free_energy_meV_per_atom": {"50 K": 20, "100 K": 13, "200 K": -14, "298 K": -52, "600 K": -216, "1000 K": -492}, "vibrational_entropy_J_per_K_mol_atoms": {"50 K": 6.6, "100 K": 17.8, "200 K": 33.1, "298 K": 42.6, "600 K": 59.8, "1000 K": 72.5}, "isochoric_heat_capacity_J_per_K_mol_atoms": {"50 K": 11.9, "100 K": 19.8, "200 K": 23.5, "298 K": 24.3, "600 K": 24.8, "1000 K": 24.9}, "isochoric_specific_heat_at_298_K_J_per_g_K": 0.163, "mean_on_site_force_constant_N_per_m": {"Y": 107, "Pt": 104, "In": 134}, "rms_displacement_along_one_axis_at_298_K_Å": {"Y": 0.08, "Pt": 0.084, "In": 0.087}, "rms_displacement_along_one_axis_at_0_K_Å": {"Y": 0.039, "Pt": 0.033, "In": 0.037}, "rms_displacement_by_axis_at_298_K_Å": {"Y": {"c": 0.075, "perpendicular to c": 0.083}, "Pt": {"c": 0.085, "perpendicular to c": 0.084}, "In": {"c": 0.105, "perpendicular to c": 0.078}}}, "structure": {"cell": {"a": 4.548, "c": 9.015}, "sites": [["Y", "2c", "1/3", "2/3", 0.25], ["Pt", "4f", "1/3", "2/3", 0.591], ["In", "2a", 0, 0, 0]], "relaxed_in": "r²SCAN", "starting_structure": "a calculated one from the Materials Project"}, "ground_state": {"method": "r²SCAN", "program": "dft", "energy_above_hull_meV_per_atom": 0, "magnetic_order": "none"}, "notes_on_the_results": {"notes": ["The zone's boundary is listed only where a wave doubles the cell. The softest mode there has 70% of its kinetic energy on Pt, 19% on In and 11% on Y, and moves the atoms mostly perpendicular to c."]}, "run_times": {"this_property": ["r²SCAN single point (8 atoms, 864 k-points): 16 s on 4 vCPUs (AMD EPYC).", "r²SCAN single point, 33 runs: from 20 s (8 atoms, 864 k-points) to 3.0 min (32 atoms, 216 k-points) on 16 vCPUs (AMD EPYC), summing to 58 min.", "phonopy, phonon spectrum and thermal properties from given force constants (8 atoms): 2 s on 4 vCPUs (AMD EPYC).", "phonopy, phonon density of states from given force constants (8 atoms): 2 s on 4 vCPUs (AMD EPYC).", "phonopy, phonon dispersion from given force constants (8 atoms): 1 s on 4 vCPUs (AMD EPYC).", "Together these used 15 vCPU-hours."]}}